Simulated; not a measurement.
{"title": "A matched pair for the selective deposition of HfO₂: Hf(NMe₂)₄, with SiMe₃(NMe₂) as the inhibitor, on oxidised TiN and on HfO₂", "precursor": "Hf(NMe₂)₄ [tetrakis(dimethylamido)hafnium]", "inhibitor": "SiMe₃(NMe₂) [(dimethylamino)trimethylsilane]", "co-reactant": "H₂O [water]", "series": ["Selective deposition: Hf(NMe₂)₄ [tetrakis(dimethylamido)hafnium], after SiMe₃(NMe₂) [(dimethylamino)trimethylsilane], on two surfaces. The first is each member in turn, and the second is amorphous HfO₂ with 6.7 OH per nm²", "Selective deposition: Hf(NMe₂)₄ [tetrakis(dimethylamido)hafnium], after each inhibitor, on two surfaces. The first is TiN(111), with a full layer of O in the places of the next N, and H on one O in three, and the second is amorphous HfO₂ with 6.7 OH per nm²"], "method": "Plane-wave PAW DFT, on periodic slabs. Learned potentials quenched any glass and proposed the poses and paths, and r²SCAN+rVV10 refined the lowest, so it gives the structures, bond lengths and charges. The other functionals' energies are single points on those structures, with hybrids only where the slab has a gap. A lower pose or path may exist, and only a few sorts of first reaction were searched. On a layer those were up to three sorts at what is left of the surface, and one attack on the inhibitor.", "known_errors": "Such calculations failed our test of whether they predict a measured selectivity. A kinetic rule, which we fixed beforehand, turned their energies into a call of growth on one surface, on the other, or with no selectivity. It was right for 22 of 50 published cases (44%), where always saying “no selectivity” is right for 25. Of the 25 selective cases it got 6 and had 3 backwards, and it called 9 of the other 25 selective. Where all the functionals agreed it was right for 19 of 38. On 24 further cases it got 11, as does that same guess. This tests the slabs, the energies and that rule together, and says nothing of any one energy's accuracy. The simpler comparisons of rates that are given here weren't tested themselves, and neither they nor the methods' agreement should be read as a forecast of whether or where a film grows. Each surface is one small, ideal patch, which is taken to stay as it is. A rate is that of the most reactive site that was found, however scarce, so a face with few such sites can seem as reactive as one with many. Steps, grain boundaries, dirt, later reactions, the precursor's decomposition in the gas and the growth of nuclei are left out, so a ratio of first steps' rates isn't a film's selectivity. This method's transition states missed our check against measurements: r²SCAN+rVV10 put 18 of 19, mostly of small molecules on silicon and metals, lower against the gas than experiments do, and was off by 0.38 eV on average (76% of their mean size, or 3.7 decades in a rate at 250 °C), and rev-vdW-DF2 by 0.30 eV (59%). A second check judged r²SCAN+rVV10's mean errors by pass marks that we fixed beforehand. Its measurements are mostly of small molecules, and its desorptions mostly of weakly bound ones, near 200 K. The 55 free-energy barriers to desorption from metals were 22% off, mostly too high, which passes, but is no better than guessing one value for all (rev-vdW-DF2 was 30% off, mostly too low, and misses). Without Au and Ag r²SCAN+rVV10's error is 32%, which would miss. The 31 on bare oxides and graphite were 18% off, which passes (rev-vdW-DF2 was 29% off, and misses). The 20 prefactors of desorption were 1.5 decades off, mostly too high, which only just passes, but is no better than guessing one value for all. The 16 free-energy barriers to a first reaction on metals were 26% off, mostly too low, which misses (rev-vdW-DF2 was 26% off, mostly too low, and misses). The 14 free-energy barriers to a layer's decomposition on metals were 51% off, mostly too high, which misses, and is no better than guessing one value for all (rev-vdW-DF2 was 50% off, and misses). The worst was four times too high, in a perfect layer that left its fragments no free site, and 3 more layers gave no value. The 10 chances that a precursor reacts at a collision were 4.2 decades off, too high in 8, which misses, and is no better than guessing one value for all (rev-vdW-DF2 was 4.0 decades off, too high in 8, and misses). About half of those references are our estimates from the dose that saturates a face, whereas the calculation is for its best site. The 12 chances that H₂ or CH₄ reacts at a collision with a metal were 1.6 decades off, too high in 12, which passes (rev-vdW-DF2 was 1.0 decades off, too high in 10, and passes). The 43 full layers' densities were 27% off, which misses. On metals the outcome was right for 42 of 43 molecules that react on heating, and 18 of 27 that leave whole, which misses. Another 5 of its slowest cases hadn't ended. No rate was checked for a precursor of Mo, Ru or Hf, on a native oxide, or for any precursor on a layer. Our oxidised TiN ends in a closed, ordered layer, in which each O is bonded to three Ti, with no terminal OH or open Ti. In r²SCAN+rVV10 at 250 °C, eight inhibitors reacted 3 to 26 decades more slowly on it than on our amorphous TiO₂, so a real, disordered oxide on TiN may be far more reactive.", "definitions": "Energies are electronic ones, in eV, with no zero-point term. A binding energy, a top and a reaction energy count from the surface and the molecule apart, and are negative where they lie lower. A reaction's top is its highest saddle, or what stands in for one, and its products may lie higher still. Its barrier is that top above the whole molecule's bound state, as it's given. No barrier was searched between that state and the gas or a path's start, so the desorption barrier is taken as the binding's size. A reaction's values are those of the site where its path was followed, and its product may lie lower at another. A table of the fastest reaction's rates takes each method's own fastest at each temperature. But on a layer each reaction's way in from the gas was followed too, and gives the top where it's the harder step. A layer's loss counts from the intact layer, with any co-reactant apart. It's that of one of the better-held molecules, so a weaker one may go sooner, and the last ones later. A method that has no value for it is given r²SCAN+rVV10's in the fates. Those and the uptakes are a freshly dosed layer's, before any co-reactant. A star marks what is bound to the surface, and ·H a molecule or ligand that has taken up a hydrogen.", "rates": {"about": "Rates are by transition-state theory, from each named method's energies on r²SCAN+rVV10's structures, with a value for each temperature. The spread is the range of the methods' logarithms. rev-vdW-DF2 and optB88-vdW are close kin, so their agreement shows little. Gases are ideal, with their translation, rigid rotation, symmetry number and spin. Calculated vibrations are r²SCAN+rVV10's harmonic ones, of the whole molecule and of the surface's light atoms that it engages. A small imaginary one counts as real, and any under 50 cm⁻¹ is raised to that. Estimated vibrations come from a rule of ours, which turns a gas's rigid motions into soft vibrations and is fitted to calculated ones, so their prefactors are only typical ones. On 919 calculated states, most of them outside that fit, it misses the free energy's thermal part by 12% on average (about 13-fold in a rate at 280 °C), and by far more with bulky ligands, so it's shifted to match a like calculated state where there is one. For a bulky precursor that is bonded or reacting on an insulator's layer, that shift instead comes from fits of ours to how tightly its structure is held, made on about 4,000 calculated states. With each face left out in turn, they miss those states' thermal part by 5% on average (about threefold in a rate at 250 °C). They're less sure in the most crowded states, and at a top that is no saddle. Every site is taken to cover 0.2 nm², to match the calculated one, to ignore its neighbours and to trap each molecule that strikes it while it's empty. Desorption follows from that by detailed balance. “At once” marks a constant over kT/h, about 10¹³ s⁻¹, where this theory fails and no spread is given. A reaction's rate is how fast an unreacted site is converted for good, if that were its only reaction. A product can fall back until its by-product leaves, or until a further step uses it up, which is assumed to take a second. Only the time that a site spends unreacted is counted, so a rate can exceed that step's. A reaction with no barrier, whose product lies below the bound molecule, is taken straight from the gas, with no wait as that molecule, so its rate is an upper limit. A layer's group that leaves as a molecule counts as lost only once it's in the gas. The rate includes the wait for a molecule, so it can't exceed the collisions, and methods that all reach that limit may still differ on the barrier. Tunnelling, other conformers and a weakly bound molecule's free gliding are left out, so the spread isn't the whole error. These are single steps on an ideal face, and not rates of growth.", "celsius": [150, 250, 350], "pressures_Pa": {"precursor": 10, "inhibitor": 100, "co-reactant": 100}}, "surfaces": {"oxidised TiN": {"is": "TiN(111), with a full layer of O in the places of the next N, and H on one O in three", "note": "The full, ordered layer is an idealised ending.", "work_function_eV": {"r²SCAN+rVV10": 3.53}}, "HfO₂": {"is": "amorphous HfO₂ with 6.7 OH per nm²", "note": "This is one patch of 1.2 nm² of one glass, whose sites differ from each other and from other patches'.", "slab's_band_edges_from_the_vacuum_eV": {"r²SCAN+rVV10": {"highest_filled": -5.69, "lowest_empty": -1.4}, "HSE06-D3(BJ)": {"highest_filled": -6.39, "lowest_empty": -1.07}}}}, "precursor_on_the_clean_surfaces": {"oxidised TiN": {"cell": "0.93 nm², 112 atoms before the gas, 3×3 k-points and 540 eV", "doubts": ["Some of these results are doubtful; see the notes after them."], "whole_molecule": {"held_by": "no bond or hydrogen bond, going by distances", "shortest_distances_Å": {"its H to the face's H": 2.07}, "bader_charge_of_the_bound_molecule_e": 0.02, "binding_energy_eV": {"r²SCAN+rVV10": -0.66, "rev-vdW-DF2": -0.55, "optB88-vdW": -0.79, "spread": "0.24 eV (36%)"}, "vibrations": "calculated", "desorption": {"log10_rate_constant_per_second": {"r²SCAN+rVV10": [11.6, 12.9, "at once"], "rev-vdW-DF2": ["at once", "at once", "at once"], "optB88-vdW": [10.1, 11.7, 12.7]}}}, "fastest_reaction_by_r²SCAN+rVV10_at_250_C": {"equation": "O–H* + Hf(NMe₂)₄ → O–Hf(NMe₂)₃* + HNMe₂, with further changes of bonds", "doubts": ["Some of these results are doubtful; see the notes after them."], "sort": "exchange of its NMe₂ with the face's O–H", "desorption_barrier_of_the_by_product_eV": "The products lie under 0.1 eV higher apart than where the path ended, which may be a strained state.", "vibrations": "calculated", "notes_on_the_results": {"doubts": ["No barrier was found on the path to its product, so its rate is an upper limit.", "Bonds other than its own changed too, and the energies include that.", "On its path the molecule comes near its periodic image, so the values include that contact."]}}, "notes_on_the_results": {"doubts": ["The search for poses also met a reacted state (Hf(NMe₂)₄ → HfC₈H₂₄N₄(H₂)*, with what it took from the face in brackets) at about -3.7 eV in r²SCAN+rVV10, below the bound molecule and every product on the surface that is given. No path to it is given, so the molecule may be held more firmly than these values and rates suggest."]}}, "HfO₂": {"cell": "1.19 nm², 105 atoms before the gas, 1×1 k-points and 540 eV", "doubts": ["Some of these results are doubtful; see the notes after them."], "whole_molecule": {"held_by": "1 bond between its Hf and the face's O, 1 bond between its N and the face's Hf and 1 hydrogen bond between its N and the face's H", "shortest_distances_Å": {"its Hf to the face's O": 2.13, "its N to the face's Hf": 2.33, "its N to the face's H": 1.88}, "its_most_stretched_bond": "Hf–N, by 11%", "bader_charge_of_the_bound_molecule_e": 0.07, "binding_energy_eV": {"r²SCAN+rVV10": -2.19, "rev-vdW-DF2": -1.83, "optB88-vdW": -2.14, "HSE06-D3(BJ)": -2.18, "ωB97M-V": -2.24, "spread": "0.41 eV (19%)"}, "vibrations": "calculated", "desorption": {"log10_rate_constant_per_second": {"r²SCAN+rVV10": [-2.5, 2.2, 5.5], "rev-vdW-DF2": [1.7, 5.7, 8.3], "optB88-vdW": [-1.9, 2.7, 5.9], "HSE06-D3(BJ)": [-2.4, 2.3, 5.5], "ωB97M-V": [-3.2, 1.7, 5.0], "spread": [4.9, 4.0, 3.3]}}}, "fastest_reaction_by_r²SCAN+rVV10_at_250_C": {"equation": "O–H* + Hf(NMe₂)₄ → O–Hf(NMe₂)₃* + HNMe₂", "doubts": ["Some of these results are doubtful; see the notes after them."], "sort": "exchange of its NMe₂ with the face's O–H", "lengths_at_its_top_Å": {"O–H, parting": 1.1, "H–N, forming": 1.5, "Hf–O, forming": 2.56}, "desorption_barrier_of_the_by_product_eV": {"r²SCAN+rVV10": 1.08, "rev-vdW-DF2": 0.94, "optB88-vdW": 1.08, "HSE06-D3(BJ)": 0.92, "ωB97M-V": 1.17, "spread": "0.25 eV (23%)"}, "vibrations": "calculated and estimated", "notes_on_the_results": {"doubts": ["Another proposed path, which might be lower, came to nothing in DFT."]}}, "other_reactions": [{"equation": "Hf(NMe₂)₄ → HfC₈H₂₄N₄(H)*, with what it took from the face in brackets", "no_result": "DFT followed it, but its top, its product or its rate was unsound, so its values are left out. As calculated it wasn't clearly faster than those that are given, though it might be."}, {"equation": "Hf(NMe₂)₄ → Hf(NMe₂)₃* + NMe₂*", "no_result": "DFT followed it, but its top, its product or its rate was unsound, so its values are left out. As calculated it wasn't clearly faster than those that are given, though it might be."}], "notes_on_the_results": {"doubts": ["The face has rearranged under the bound molecule, in that 1 of its Hf–O bonds parted. The binding includes that, and no barrier to it was searched for."]}}}, "inhibitor_on_the_clean_surfaces": {"oxidised TiN": {"cell": "0.93 nm², 112 atoms before the gas, 3×3 k-points and 540 eV", "whole_molecule": {"held_by": "1 hydrogen bond between its N and the face's H", "shortest_distances_Å": {"its N to the face's H": 1.49}, "its_most_stretched_bond": "Si–N, by 3%", "bader_charge_of_the_bound_molecule_e": 0.13, "binding_energy_eV": {"r²SCAN+rVV10": -1.21, "rev-vdW-DF2": -1.12, "optB88-vdW": -1.33, "spread": "0.21 eV (17%)"}, "vibrations": "calculated", "desorption": {"log10_prefactor_per_second_at_250_C": 18.3, "log10_rate_constant_per_second": {"r²SCAN+rVV10": [4.7, 7.3, 9.1], "rev-vdW-DF2": [5.7, 8.2, 9.8], "optB88-vdW": [3.3, 6.2, 8.1], "spread": [2.4, 2.0, 1.7]}}}, "fastest_reaction_by_r²SCAN+rVV10_at_250_C": {"equation": "O–H* + SiMe₃(NMe₂) → O–SiMe₃* + HNMe₂", "doubts": ["Some of these results are doubtful; see the notes after them."], "sort": "exchange of its NMe₂ with the face's O–H", "lengths_at_its_top_Å": {"O–H, parting": 1.8, "H–N, forming": 1.02, "Si–O, forming": 1.97}, "reaction_energy_with_the_by_product_in_the_gas_eV": {"r²SCAN+rVV10": -0.77, "rev-vdW-DF2": -0.66, "optB88-vdW": -0.8, "spread": "0.14 eV (18%)"}, "desorption_barrier_of_the_by_product_eV": {"r²SCAN+rVV10": 0.53, "rev-vdW-DF2": 0.46, "optB88-vdW": 0.61, "spread": "0.15 eV (28%)"}, "vibrations": "calculated", "log10_prefactor_per_second_at_250_C": 9.9, "notes_on_the_results": {"doubts": ["One of its bonds parts where no saddle was located, so its saddle is that of another stage."]}}}, "HfO₂": {"cell": "1.19 nm², 105 atoms before the gas, 1×1 k-points and 540 eV", "whole_molecule": {"held_by": "1 bond between its N and the face's Hf", "shortest_distances_Å": {"its N to the face's Hf": 2.73}, "its_most_stretched_bond": "Si–N, by 4%", "bader_charge_of_the_bound_molecule_e": 0.02, "binding_energy_eV": {"r²SCAN+rVV10": -1.17, "rev-vdW-DF2": -0.89, "optB88-vdW": -1.18, "HSE06-D3(BJ)": -1.27, "ωB97M-V": -1.31, "spread": "0.42 eV (36%)"}, "vibrations": "calculated", "desorption": {"log10_prefactor_per_second_at_250_C": 19.3, "log10_rate_constant_per_second": {"r²SCAN+rVV10": [6.9, 9.3, 10.9], "rev-vdW-DF2": [10.4, 12.1, "at once"], "optB88-vdW": [6.9, 9.3, 10.9], "HSE06-D3(BJ)": [5.8, 8.4, 10.1], "ωB97M-V": [5.3, 8.0, 9.8], "spread": [5.1, 4.1, null]}}}, "fastest_reaction_by_r²SCAN+rVV10_at_250_C": {"equation": "O–H* + SiMe₃(NMe₂) → O–SiMe₃* + HNMe₂", "sort": "exchange of its NMe₂ with the face's O–H", "lengths_at_its_top_Å": {"O–H, parting": 1.67, "H–N, forming": 1.04, "Si–O, forming": 1.85}, "reaction_energy_with_the_by_product_in_the_gas_eV": {"r²SCAN+rVV10": -0.96, "rev-vdW-DF2": -0.85, "optB88-vdW": -0.94, "HSE06-D3(BJ)": -1.02, "ωB97M-V": -0.95, "spread": "0.17 eV (18%)"}, "desorption_barrier_of_the_by_product_eV": {"r²SCAN+rVV10": 0.95, "rev-vdW-DF2": 0.84, "optB88-vdW": 1.01, "HSE06-D3(BJ)": 0.97, "ωB97M-V": 0.93, "spread": "0.17 eV (18%)"}, "vibrations": "calculated", "log10_prefactor_per_second_at_250_C": 11.8}, "other_reactions": [{"equation": "SiMe₃(NMe₂) → SiMe₃* + NMe₂*, with further changes of bonds", "doubts": ["Some of these results are doubtful; see the notes after them."], "r²SCAN+rVV10": {"reaction_energy_eV": -1.41}, "notes_on_the_results": {"doubts": ["Bonds other than its own changed too, and the energies include that.", "Its reaction energy is that of a lower form of the product, to which no way was calculated."]}}]}}, "inhibitor_layers": {"oxidised TiN": {"no_layer": "No layer was built, since by r²SCAN+rVV10 the whole molecule leaves within a second even at 100 °C, and no reaction that was found would leave a lasting product within an hour at 1 kPa and up to 400 °C."}, "HfO₂": {"height_Å": 3.5, "bonds_to_the_face": {"Si–O": {"for_each_molecule": 1.0, "mean_Å": 1.66}}, "share_of_the_face_hidden_from_above": 0.76, "widest_opening_from_above_Å": 3.5, "widest_opening_with_one_missing_Å": 5.1, "face's_protons_left_in_the_cell": {"O–H": 5}, "energy_of_adding_the_first_eV": {"r²SCAN+rVV10": -1.02, "rev-vdW-DF2": -0.89, "optB88-vdW": -1.01, "HSE06-D3(BJ)": -1.08, "ωB97M-V": -1.03, "spread": "0.19 eV (19%)"}, "loss_by_heat": {"equation": "C₃H₉OSi* + H* → C₃H₁₀OSi", "note": "In r²SCAN+rVV10 its top is crossed far faster than this, and the rate is set by the escape of what leaves.", "reaction_energy_with_the_by_product_adsorbed_eV": {"r²SCAN+rVV10": 0.79, "rev-vdW-DF2": 0.72, "optB88-vdW": 0.72, "HSE06-D3(BJ)": 0.78, "ωB97M-V": 0.82, "spread": "0.10 eV (13%)"}, "reaction_energy_with_the_by_product_in_the_gas_eV": {"r²SCAN+rVV10": 2.28, "rev-vdW-DF2": 2.02, "optB88-vdW": 2.25, "HSE06-D3(BJ)": 2.31, "ωB97M-V": 2.36, "spread": "0.34 eV (15%)"}, "vibrations": "calculated", "log10_rate_per_molecule_per_second": {"r²SCAN+rVV10": [-7.8, -2.8, 0.5], "rev-vdW-DF2": [-4.7, -0.3, 2.6], "optB88-vdW": [-7.4, 0.8], "HSE06-D3(BJ)": [-8.2, -3.1, 0.3], "ωB97M-V": [-8.7, -3.6, -0.1]}}, "loss_by_H₂O": {"equation": "C₃H₉OSi* + H₂O → C₃H₁₀OSi + OH*", "reaction_energy_with_the_by_product_in_the_gas_eV": {"r²SCAN+rVV10": 0.47, "rev-vdW-DF2": 0.45, "optB88-vdW": 0.6, "HSE06-D3(BJ)": 0.62, "ωB97M-V": 0.55, "spread": "0.17 eV (36%)"}, "vibrations": "calculated", "log10_rate_per_molecule_per_second": {"r²SCAN+rVV10": [0.6, 1.0, 1.1], "rev-vdW-DF2": [0.1, 0.3, 0.5], "optB88-vdW": [0.1, 0.5, 0.7], "HSE06-D3(BJ)": [-0.7, -0.3, 0.0], "ωB97M-V": [-0.4, 0.3, 0.5], "spread": [1.3, 1.3, 1.1]}}}}, "precursor_on_a_full_layer": {"HfO₂": {"note": "These take the layer as given, though r²SCAN+rVV10 doesn't show it to stay at 350 °C.", "cell": "1.19 nm², with 141 atoms in the slab and its layer, 1×1 k-points and a cutoff of 540 eV", "not_searched": ["The clean face's reaction Hf(NMe₂)₄ → Hf(NMe₂)₃* + NMe₂* wasn't searched here."], "whole_molecule": {"held_by": "no bond or hydrogen bond, going by distances", "shortest_distances_Å": {"its N to an inhibitor's H": 2.48}, "height_of_its_Hf_above_the_undisturbed_layer's_highest_heavy_atom_Å": 0.6, "bader_charge_of_the_bound_molecule_e": 0.01, "binding_energy_eV": {"r²SCAN+rVV10": -0.94, "rev-vdW-DF2": -0.76, "optB88-vdW": -1.22, "HSE06-D3(BJ)": -1.06, "ωB97M-V": -1.1, "spread": "0.46 eV (49%)"}, "vibrations": "estimated", "desorption": {"log10_prefactor_per_second_at_250_C": 19.1, "log10_rate_constant_per_second": {"r²SCAN+rVV10": [9.2, 11.1, 12.4], "rev-vdW-DF2": [11.4, 12.9, "at once"], "optB88-vdW": [5.9, 8.5, 10.1], "HSE06-D3(BJ)": [7.8, 10.0, 11.4], "ωB97M-V": [7.3, 9.6, 11.1], "spread": [5.5, 4.4, null]}}}, "fastest_reaction_by_r²SCAN+rVV10_at_250_C": {"equation": "Hf(NMe₂)₄ → HfC₈H₂₄N₄(H)*, with what it took from the face in brackets", "doubts": ["Some of these results are doubtful; see the notes after them."], "sort": "a reaction in which the face's O–H bond parts", "lengths_at_its_top_Å": {"O–H, parting": 1.2, "N–H, forming": 1.34}, "reaction_energy_eV": {"r²SCAN+rVV10": -0.79, "rev-vdW-DF2": -0.58, "optB88-vdW": -1.09, "HSE06-D3(BJ)": -0.82, "ωB97M-V": -0.91, "spread": "0.51 eV (65%)"}, "vibrations": "calculated and estimated", "log10_prefactor_per_second_at_250_C": 10.8, "notes_on_the_results": {"doubts": ["By r²SCAN+rVV10 at 250 °C its product mostly falls back, so its rate rests on the assumed further step, and would be higher if that is quicker.", "Its product has a HfC₈H₂₅N₄ with no bond to the face or the layer. Whether that would stay wasn't calculated."]}}, "other_reactions": [{"equation": "O–H* + Hf(NMe₂)₄ → O–Hf(NMe₂)₃* + HNMe₂", "doubts": ["Some of these results are doubtful; see the notes after them."], "notes_on_the_results": {"doubts": ["The search drew one of the face's own O atoms 2.1 Å up in the products, and the energies include that. No barrier to that was calculated.", "Other bonds changed too, or an inhibitor was pushed up, and the energies include that."]}}, {"equation": "O–[C₃H₉Si]* + Hf(NMe₂)₄ → O–Hf(NMe₂)₃* + [C₃H₉Si]NMe₂, where the inhibitor's group is in square brackets", "doubts": ["Some of these results are doubtful; see the notes after them."], "notes_on_the_results": {"doubts": ["Its saddle wasn't followed down to the reactants and the products.", "Other bonds changed too, or an inhibitor was pushed up, and the energies include that."]}}]}}, "precursor_on_a_layer_with_one_molecule_missing": {"HfO₂": {"note": "These take the layer as given, though r²SCAN+rVV10 doesn't show it to stay at 350 °C.", "cell": "1.19 nm², with 129 atoms in the slab and its layer, 1×1 k-points and a cutoff of 540 eV", "not_searched": ["The clean face's reaction Hf(NMe₂)₄ → Hf(NMe₂)₃* + NMe₂* wasn't searched here."], "whole_molecule": {"held_by": "no bond or hydrogen bond, going by distances", "shortest_distances_Å": {"its H to the face's Hf": 2.69}, "height_of_its_Hf_above_the_undisturbed_layer's_highest_heavy_atom_Å": 0.2, "bader_charge_of_the_bound_molecule_e": 0.01, "binding_energy_eV": {"r²SCAN+rVV10": -1.04, "rev-vdW-DF2": -0.9, "optB88-vdW": -1.33, "HSE06-D3(BJ)": -1.25, "ωB97M-V": -1.15, "spread": "0.43 eV (41%)"}, "vibrations": "estimated", "desorption": {"log10_prefactor_per_second_at_250_C": 19.1, "log10_rate_constant_per_second": {"r²SCAN+rVV10": [8.1, 10.2, 11.6], "rev-vdW-DF2": [9.7, 11.5, 12.7], "optB88-vdW": [4.6, 7.4, 9.3], "HSE06-D3(BJ)": [5.6, 8.2, 9.9], "ωB97M-V": [6.8, 9.1, 10.7], "spread": [5.1, 4.1, 3.4]}}}, "other_reactions": [{"doubts": ["Its top is a structure with a sum of its reacting bonds' lengths held where, in DFT's own scan along that, the force on its spring changed sign.", "Some of these results are doubtful; see the notes after them."], "notes_on_the_results": {"doubts": ["Its top is a constrained structure, and no saddle.", "Other bonds changed too, or an inhibitor was pushed up, and the energies include that."]}}]}}, "comparison": {"about": "These are calculated steps on ideal slabs, and no forecast of whether or where a film grows, even where the methods agree. A rule that we built on such steps called 22 of 50 published cases of selective deposition rightly (44%), where always saying “no selectivity” gets 25. What follows comes from the same states as the rates above. The precursor's uptake is how often an empty site gains it for at least a second. Where the bound molecule stays that long, every collision is assumed to count, less any that a calculated saddle before that state turns back. Otherwise it's the collisions times the chance of its likeliest reaction that leaves its central atom there. It has a range where a product can fall back or carry that atom off, or where the whole molecule, if it ignored its neighbours, would fill most sites but leaves within a second, as the further step that uses that state up takes a second or no time. Where r²SCAN+rVV10 has a by-product leave within that second, its calculated exit is the further step, and gives no range. By our own criterion the inhibitor stays where a lone molecule takes the layer's form within 100 s at 100 Pa, and then can't return to the gas within a second. A form that loses an H to a metal, or an acidic one to a bare metallic nitride's N or a metal's adsorbed O (whose hop to the metal is assumed), stays instead unless it's over 0.2 eV uphill in free energy, with that H adsorbed or gone as H₂ at 0.1 Pa, and always where we lack the H's energy. The layer is then taken to be complete, unless heat removes one of its molecules, or takes one over the top of a scission on a metal (other than a β hydrogen's), within a second, which may only thin it, and the precursor then has no rate. Nor has it where a form that wouldn't last crosses such a top, or loses one of two fragments other than H, sooner than it returns to the gas. Otherwise, where no form stays the surface is taken to be clean, though a few molecules may still break there, and where only another form does, whose layer wasn't calculated, the precursor has no rate. A layer is full by our own cut-off on what a further molecule gains, and a missing molecule's site is as it was before the inhibitor came. Further bonds, cross-links and reactions of a molecule's leftover ligands are left out, and only a few sorts of loss were searched. A form that has given off a by-product is assumed not to return, though on a hydroxylated oxide it might, by taking a neighbouring OH's proton.", "the_inhibitor's_fate": {"oxidised TiN": {"r²SCAN+rVV10": ["reacts too slowly to stay", "reacts too slowly to stay", "reacts too slowly to stay"], "rev-vdW-DF2": ["reacts too slowly to stay", "reacts too slowly to stay", "reacts too slowly to stay"], "optB88-vdW": ["reacts too slowly to stay", "reacts too slowly to stay", "reacts too slowly to stay"]}, "HfO₂": {"r²SCAN+rVV10": ["stays", "stays", "thins or decomposes"], "rev-vdW-DF2": ["stays", "stays", "thins or decomposes"], "optB88-vdW": ["stays", "stays", "thins or decomposes"], "HSE06-D3(BJ)": ["stays", "stays", "thins or decomposes"], "ωB97M-V": ["stays", "stays", "stays"]}}, "log10_of_the_precursor's_uptake_on_oxidised TiN_over_that_on_HfO₂": {"without the inhibitor": {"r²SCAN+rVV10": [0.0, 0.0, 0.0], "rev-vdW-DF2": [0.0, 0.0, 0.2], "optB88-vdW": [0.0, 0.0, 0.0], "spread": [0.0, 0.0, 0.2]}}, "at_250_C": {"the inhibitor": "By r²SCAN+rVV10, on oxidised TiN the inhibitor reacts too slowly to stay, and on HfO₂ it stays. On oxidised TiN that is the result of our closed, ordered layer of O, and a disordered oxide may well take the inhibitor up. On HfO₂ heat removes a better-held molecule of the layer in about 10^3 s (C₃H₉OSi* + H* → C₃H₁₀OSi, +2.3 eV). What that leaves can differ from the calculated gap. On HfO₂ H₂O removes a better-held molecule of the layer in about 10^-1 s (C₃H₉OSi* + H₂O → C₃H₁₀OSi + OH*, +0.5 eV). What that leaves can differ from the calculated gap. On HfO₂ one more molecule would still lower the free energy, by about 0.8 eV, so a real layer is probably denser, and may block better. The film's own surface is like HfO₂, so in this model further doses of the inhibitor would fare on the film as they do there.", "without the inhibitor": "By r²SCAN+rVV10, on oxidised TiN the precursor is taken up by reacting (O–H* + Hf(NMe₂)₄ → O–Hf(NMe₂)₃* + HNMe₂, with further changes of bonds), at about 10^4 s⁻¹. On oxidised TiN DFT didn't search for a barrier on the way to that path's start, so the rate may be too high. On HfO₂ the precursor is taken up by reacting (O–H* + Hf(NMe₂)₄ → O–Hf(NMe₂)₃* + HNMe₂), at about 10^4 s⁻¹. Its calculated uptake is within tenfold on the two by all 3 methods. It's over 1 s⁻¹ on both by all 3 methods."}}, "run_times": {"about": "Measured hours of all the calculations that this pair draws on, most of which other records share. A card is a GPU.", "programs": ["dft", "dft", "PET-MAD-S 1.6.0", "simple-dftd3 1.7"], "r²SCAN+rVV10": {"core_hours": 1105.58}, "rev-vdW-DF2": {"core_hours": 47.45}, "optB88-vdW": {"core_hours": 48.89}, "HSE06-D3(BJ)": {"core_hours": 12.44, "card_hours": 0.41}, "ωB97M-V": {"core_hours": 35.39, "card_hours": 0.89}, "searches, and other runs": {"core_hours": 461.6, "card_hours": 0.26}}}